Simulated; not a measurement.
{"formula": "AgSeCl5", "space_group": "C2/c", "property": "spin–orbit splittings at the band edges", "method": {"name": "r²SCAN with spin–orbit coupling", "program": "dft", "known_error": "In our tests on 11 semiconductors with no atom heavier than tellurium, r²SCAN's split-off energies were typically 5% under the measured ones (in Carrier and Wei, arXiv:cond-mat/0403409), while its gaps are usually too narrow, and its spin splittings have had only one test against measurement (Sakano et al., arXiv:1205.3005)."}, "notes": ["The bands, and so the gap, were made self-consistent with spin–orbit coupling, with no atom moved.", "The crystal has an inversion, which with time reversal keeps every level twofold, so no band's spins are split.", "Coordinates of k are in the reciprocal axes of the conventional cell.", "The remaining notes are on the crystal's structure and ground state.", "r²SCAN+rVV10 puts Cu's and Ag's filled d levels too high, so such a compound's gap is typically 1 to 2 eV too narrow, and can close."], "caution": "The crystal's structure or ground state is in some doubt; see the notes after the results.", "values": {"r²SCAN_gap_without_the_coupling_eV": 1.77, "r²SCAN_gap_with_the_coupling_eV": 1.7, "valence_top_at": "near k = (0.5, 0, 0)", "conduction_bottom_at": "near k = (0, 0.94, 0)", "valence_spin_splitting_meV": 0, "valence_spin_splitting_coefficient_α_eV_Å": 0, "conduction_spin_splitting_meV": 0, "conduction_spin_splitting_coefficient_α_eV_Å": 0}, "structure": {"cell": {"a": 9.844, "b": 13.353, "c": 6.331, "beta": 117.16}, "sites": [["Ag", "4a", 0, 0, 0], ["Se", "4e", 0, 0.413, 0.25], ["Cl", "4e", 0, 0.8673, 0.25], ["Cl", "8f", 0.1471, 0.3067, 0.1981], ["Cl", "8f", 0.1745, 0.4286, 0.6735]], "relaxed_in": "r²SCAN+rVV10", "starting_structure": "a calculated one from the Alexandria database"}, "ground_state": {"method": "r²SCAN+rVV10", "program": "dft", "energy_above_hull_meV_per_atom": 66, "magnetic_order": "none"}, "notes_on_the_results": {"notes": ["Without the coupling, neither edge is a threefold level that lies clear of the other bands, so no split-off energy is given.", "The remaining notes are on the crystal's structure and ground state.", "Another structure of this formula, one from Alexandria in space group P-1, lies 7 meV per atom below the crystal."]}, "run_times": {"this_property": ["r²SCAN single point, 2 runs (14 atoms): 11 s (24 k-points) and 28 s (105 k-points) on 4 vCPUs (Intel Xeon).", "r²SCAN single point with band energies, 2 runs (14 atoms, 24 k-points): 7 s (bands at 42 k-points) and 8 s (bands at 92 k-points) on 16 vCPUs.", "r²SCAN single point with band energies (14 atoms, 24 k-points, bands at 10 k-points): 13 s on 4 vCPUs (Intel Xeon).", "r²SCAN+SOC single point with band energies (14 atoms, 24 k-points, with a search for the band edges over many further k-points): 20 s on 16 vCPUs (Intel Xeon).", "Together these used 13 vCPU-minutes."]}}